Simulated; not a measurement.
{"formula": "Ti6TaFe5", "space_group": "Immm", "property": "magnetocrystalline anisotropy and orbital moments", "method": {"name": "r²SCAN with spin–orbit coupling, in the projected form, by second variation, summed by tetrahedra, without the spins' canting", "program": "dft", "known_error": "On 20 ferromagnetic metals in our tests, given their measured structures and orders, it had the measured easy direction for 16 and the anisotropy constant within a factor of two for 10, but another order can reverse its sign. r²SCAN has no unique form for spins that can tilt. On 60 random magnets with small cells, in the DFT code but with smearing, older PAW data and coarser k-meshes, the spin–orbit part in its multicollinear form, which we trust less, differed from the projected form's by a median of 21%, and had the other sign for 6."}, "notes": ["The anisotropy field is 2K/M, the magnetic hardness is √(K/μ₀M²), and the bound on the energy product is for a coercivity as large as that field.", "With so heavy an element, second variation can be a third off a self-consistent result.", "The anisotropy is for 0 K, and includes the dipolar energy. We haven't tested the orbital moments against measurements.", "An element's sites are numbered as they come in the structure.", "The remaining notes are on the crystal's structure and ground state.", "r²SCAN puts the magnetic metals Cr, Fe and Co too low in energy beside many of their compounds, so one that has been made can seem unstable, most of all where that element is among its competing phases.", "r²SCAN can give a metal moments that are too large, or that the real one lacks, and can choose the wrong order."], "values": {"anisotropy_constant_MJ_per_m3": 0.49, "anisotropy_energy_meV_per_magnetic_atom": 0.1, "easy_axis": "c", "hard_axis": "b", "direction_is_clear_of_the_k_point_error": true, "anisotropy_field_T": 4.5, "magnetic_hardness_parameter": 2.86, "bound_on_the_energy_product_kJ_per_m3": 15, "spin_magnetisation_T": 0.27, "orbital_moments_μB": {"spins along c": {"Ti1": -0.01, "Ti2": -0.016, "Ta": -0.039, "Fe1": 0.046, "Fe2": 0.052, "Fe3": 0.039}, "spins along a": {"Ti1": -0.012, "Ti2": -0.015, "Ta": -0.035, "Fe1": 0.053, "Fe2": 0.052, "Fe3": 0.042}}}, "structure": {"cell": {"a": 4.293, "b": 6.16, "c": 12.902}, "sites": [["Ti", "4g", 0, 0.2658, 0], ["Ti", "8l", 0, 0.2429, 0.3286], ["Ta", "2b", 0, 0.5, 0.5], ["Fe", "2c", 0.5, 0.5, 0], ["Fe", "4i", 0, 0, 0.1629], ["Fe", "4j", 0.5, 0, 0.3305]], "relaxed_in": "r²SCAN", "starting_structure": "a guess, made by putting other elements into a known structure and scaling its cell"}, "ground_state": {"method": "r²SCAN", "program": "dft", "energy_above_hull_meV_per_atom": 118, "magnetic_order": "ferrimagnetic"}, "notes_on_the_results": {"notes": ["Spin–orbit coupling is added to the collinear state by second variation. In r²SCAN the spin moments within atomic spheres are Ti1 −0.59, Ti2 −0.75, Ta 0.48, Fe1 2.01, Fe2 2.19, Fe3 1.81 μB. The magnetic atoms are taken to be those of Fe1, Fe2 and Fe3.", "The easiest direction is c. Spins along a cost 0.104 meV per magnetic atom more, and along b, the hardest, 0.279. The barrier between the first two is K = 0.49 MJ/m³, to within about 0.12 from the k-points and how they are summed.", "In meV per magnetic atom, the energy along a less that along c is made of +0.065 from spin–orbit coupling in second variation with smearing, +0.038 from removing the smearing and +0.001 from the dipolar fields between the atoms (without a sample's shape). Half the change in each element's spin–orbit energy is Ti −0.001, Ta +0.128, Fe −0.050. That splits what two elements cause together equally between them, and would add up to the first part if second order were exact. The shares leave out what removing the smearing adds, so they are at best a rough guide to which element causes the anisotropy.", "Orbital moments are means over a site's atoms, projected on orthogonalised (Löwdin) atomic orbitals, in second variation, and positive where parallel to the atom's spin.", "The dipolar part is summed over the spin density of the run without spin–orbit coupling. It leaves out each atom's field on itself, taking an atom to be all the points that lie nearest to it.", "In its projected form, r²SCAN sees the spin density only along the direction that is being tested, so a tilt of the spins away from that direction has no exchange field. Symmetry lets the spins cant when they lie along some of these directions. The projected form leaves out the energy of that canting, which can exceed the whole anisotropy, and reverse its sign.", "The finest k-mesh has 6,561 points. The directions' energies are summed on it by tetrahedra, which have no smearing but converge more slowly with the k-mesh. The density, the spin and orbital moments and the elements' shares have a Gaussian smearing of 0.1 eV. The PAW data and the cutoff, of 561 eV, are the defaults of the DFT code."]}, "run_times": {"this_property": ["r²SCAN single point (12 atoms, 243 k-points, spin-polarised): 44 s on 8 vCPUs (Intel Xeon).", "NumPy and SciPy, dipolar sum over the spin density: 6 s on 8 vCPUs (Intel Xeon).", "r²SCAN single point with force-theorem magnetic anisotropy, continued from the converged state, 2 runs (12 atoms, 243 k-points, spin-polarised): 4.5 min (1,944-point k-mesh for the non-self-consistent bands) and 11 min (6,561-point k-mesh for the non-self-consistent bands) on 8 vCPUs (Intel Xeon).", "Together these used 2.1 vCPU-hours."]}}